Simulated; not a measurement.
{"formula": "Sc4Cu3Zn", "space_group": "Pmmm", "property": "relaxed structure and formation energy", "method": {"name": "r²SCAN", "program": "dft", "known_error": "On alloys and other crystals with few anions or none in our tests, it missed measured formation enthalpies by 0.05 eV per atom and volumes by 1.5% on average. Its competing phases and elements may have used any of our builds. Put on one zero, their energies agreed within 0.13 meV per atom in nine of ten, but about one magnetic run in fifty ended in another state."}, "notes": ["A learned potential took the relaxation's first steps, and DFT finished it. No distortion of lower symmetry was looked for, except any that an order of spins or orbitals brings, so the crystal may be unstable against one.", "The hull is built from a list of measured and predicted phases of these elements, in the same method. Most of those were relaxed by a learned potential and then loosely by DFT, which in a few left the potential's cell as it was.", "In our tests the cohesive energies of 22 transition metals missed by 0.4 eV per atom on average, and a compound carries its elements' errors in proportion.", "The states at the Fermi level are averaged over about 0.1 eV.", "A label such as Sc1 counts that element's sites, in the structure's order.", "The formation energy is relative to hcp Sc (ferromagnetic in r²SCAN, unlike the real metal; the moments lower that metal by about 40 meV per Sc atom), fcc Cu and hcp Zn.", "Our list of phases has no other structure of this formula, so none was compared."], "values": {"formation_energy_eV_per_atom": -0.299, "energy_above_hull_meV_per_atom": 5, "cohesive_energy_eV_per_atom": 3.96, "band_gap_eV": 0.0, "states_at_fermi_level_per_eV_per_atom": 0.66, "unenhanced_sommerfeld_coefficient_mJ_per_K2_per_mol_of_atoms": 1.55, "density_g_per_cm3": 5.22, "volume_Å3_per_atom": 17.33, "magnetic_order": "none", "dimensions_of_bonding": 3, "is_polar": false, "nearest_neighbours_Å": {"Sc–Cu": 2.78, "Sc–Zn": 2.82}, "neighbours": {"Sc1": "8 Cu (4 at 2.82 and 4 at 2.84 Å) and 6 Sc (4 at 3.22 and 2 at 3.26 Å)", "Sc2": "4 Cu at 2.80 Å, 4 Zn at 2.82 Å and 6 Sc (2 at 3.26 and 4 at 3.30 Å)", "Sc3": "6 Cu (2 at 2.78 and 4 at 2.83 Å), 2 Zn at 2.87 Å and 6 Sc (2 at 3.22, 2 at 3.26 and 2 at 3.30 Å)", "Cu1": "8 Sc (4 at 2.78 and 4 at 2.82 Å) and 6 Cu (2 at 3.26 and 4 at 3.28 Å)", "Cu2": "8 Sc (2 at 2.80, 4 at 2.83 and 2 at 2.84 Å), 2 Zn at 3.24 Å and 4 Cu (2 at 3.26 and 2 at 3.28 Å)", "Zn": "8 Sc (4 at 2.82 and 4 at 2.87 Å), 4 Cu at 3.24 Å and 2 Zn at 3.26 Å"}, "lowest_mixture_of_other_formulas": [{"formula": "ScCu", "space_group": "Pm-3m", "share_of_atoms": 0.75, "formation_energy_eV_per_atom": -0.27, "structure_is_from": "the Materials Project"}, {"formula": "ScZn", "space_group": "Pm-3m", "share_of_atoms": 0.25, "formation_energy_eV_per_atom": -0.407, "structure_is_from": "the Materials Project"}], "energy_above_that_mixture_meV_per_atom": 5}, "structure": {"cell": {"a": 3.261, "b": 4.614, "c": 9.216}, "sites": [["Sc", "1a", 0, 0, 0], ["Sc", "1c", 0, 0, 0.5], ["Sc", "2r", 0, 0.5, 0.2443], ["Cu", "1f", 0.5, 0.5, 0], ["Cu", "2s", 0.5, 0, 0.2526], ["Zn", "1h", 0.5, 0.5, 0.5]], "relaxed_in": "r²SCAN", "before_relaxation": {"source": "a calculated one from the Alexandria database", "space_group": "Pmmm", "cell": {"a": 3.276, "b": 4.65, "c": 9.285}, "sites": [["Sc", "1a", 0, 0, 0], ["Sc", "1c", 0, 0, 0.5], ["Sc", "2r", 0, 0.5, 0.2446], ["Cu", "1f", 0.5, 0.5, 0], ["Cu", "2s", 0.5, 0, 0.2524], ["Zn", "1h", 0.5, 0.5, 0.5]]}}, "notes_on_the_results": {"notes": ["The relaxed crystal is itself among the listed phases, one from Alexandria.", "No lower state came from starting with parallel or opposed spins."]}, "run_times": {"relaxation_and_ground_state": ["The learned potential PET-MAD, first guess at the structure, which DFT may not use (8 atoms): 13 s on 4 vCPUs (Intel Xeon).", "r²SCAN single point, 10 runs (8 atoms): from 11 s (240 k-points, light settings) to 26 s (240 k-points, spin-polarised, light settings) on 4 vCPUs (AMD EPYC), summing to 2.9 min.", "r²SCAN single point, 2 runs (16 atoms, 120 k-points, spin-polarised, light settings): 11 s each on 16 vCPUs (AMD EPYC).", "r²SCAN relaxation, 2 runs (8 atoms, 4 steps): 7 s (270 k-points) and 12 s (616 k-points) on 16 vCPUs (AMD EPYC).", "r²SCAN single point with band energies (8 atoms, 288 k-points, bands at 269 k-points): 9 s on 16 vCPUs (AMD EPYC).", "Together these used 26 vCPU-minutes."]}}